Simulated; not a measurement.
{"material": "Ba₀.₅Ca₀.₅ZrO₃/SrHf₀.₅Ti₀.₅O₃ on SrHf₀.₅Ti₀.₅O₃(001)", "family": "junctions of perovskite oxides", "design": {"substrate": "SrHf0.5Ti0.5O3", "face": "001", "first": "Ba0.5Ca0.5ZrO3", "second": "SrHf0.5Ti0.5O3"}, "junction": "Ba₀.₅Ca₀.₅ZrO₃/SrHf₀.₅Ti₀.₅O₃ on SrHf₀.₅Ti₀.₅O₃(001)", "structure": "perovskite", "substrate": "SrHf₀.₅Ti₀.₅O₃", "face": "(001)", "method": {"program": "dft", "version": "0.2.0 for most permittivities and relaxations of superlattices", "settings": "PAW at 520 eV. Each layer is relaxed in r²SCAN as a strained bulk crystal. Its band edges are those of a dielectric-dependent hybrid, which is PBE0 with its share of exact exchange set once to the inverse of the layer's electronic permittivity in r²SCAN. r²SCAN adds the shifts from a finer k-mesh and from spin–orbit coupling. The potentials at the atoms of an r²SCAN superlattice line up the two layers, whose middles are held while the interfaces relax, and the barriers are the mean of its two interfaces'."}, "check_against_measurements": {"summary": "The barrier for holes was compared with five measured junctions (Schafranek et al., 2011; Treske et al., 2015; Baniecki et al., 2017; Kim et al., 2019; Hoffmann et al., 2026), which are too few for a verdict. Two of the five are photoemission values that their authors think 0.3 and 0.4 eV too small, and two more junctions were left out since laboratories disagree. Its mean error was 0.58 eV in a value, more than the measured values' mean size of 0.34 eV, and 0.43 eV in a change between two junctions, which beats predicting no change (0.73 eV) only through one of the five. Two barriers calculated as 1.1 eV were measured as 0.16 and 0.30 eV, and one calculated as −0.54 eV as 0.15 eV. HSE06, which hadn't been chosen beforehand, did better on the same five, with 0.37 eV in a value and 0.16 eV in a change. The barrier for electrons did worse than predicting no change, with a mean error of 1.2 eV on six junctions, whose values were derived from valence offsets and gaps, or from tunnelling fits that their authors call underestimates (Kim et al., 2017 and 2019; Cho et al., 2021). Alloys and the gaps are unchecked.", "properties": {"barrier for holes": {"bar": "missed, with too few cases, an error in a change of 0.43 eV, against a bar of 0.35 and 0.73 for predicting no change, and an error in a value of 0.58 eV, against a bar of 0.17", "least_change_taken_as_resolved": "0.75 eV"}}, "failed": {"barrier for electrons": "an error in a change of 0.83 eV, against a bar of 0.13 and 0.27 for predicting no change"}}, "warnings": "An alloy is one small ordered cell, the interfaces are undoped, and the atoms don't vibrate. Whether a layer could be grown, or would relax its strain, separate or take another structure, is untested. Each bulk layer keeps a centre of inversion, so a ferroelectric is calculated unpolarised. The superlattice's free planes can polarise. In five junctions with a titanate, barring their moves in the plane changed the r²SCAN line-up by up to 0.05 eV. Relaxed in the DFT code's r²SCAN, eleven alloys' lattice constants lay from 0.1% below to 0.8% above the interpolated ones, so an alloy's strains can be out by that much. Two B cations in equal amounts are in rock-salt order, whose gap may be far from a random alloy's. The layers share an AO plane at one interface and a BO₂ plane at the other, and the barriers are the mean of the two. Those planes leave no charge even where the cations' valences differ, so any electron gas is left out.", "definitions": "The barrier for electrons is the second layer's conduction edge less the first's, and that for holes is the first's valence edge less the second's. Of the four methods, the last is the result, and the only one that the check against measurements speaks of. The substrate only sets the lattice in the plane. Strain is positive under tension, against a lattice that in an alloy is interpolated linearly between calculated ones.", "barriers_from_the_first_layer_into_the_second_eV": {"r²SCAN": {"electrons": -0.539, "holes": -0.191}, "HSE06": {"electrons": -0.377, "holes": -0.223}, "dielectric-dependent hybrid": {"electrons": -0.446, "holes": -0.305}, "that hybrid with spin–orbit coupling": {"electrons": -0.468, "holes": -0.284}}, "calculated_alignment": "straddling (type I)", "layers": [{"material": "Ba₀.₅Ca₀.₅ZrO₃", "is_an_ordered_model_of_an_alloy": true, "strains_along_the_cell_vectors_in_the_plane_percent": [-2.7, -2.7], "principal_strains_in_the_plane_percent": [-2.7, -2.7], "strain_along_the_growth_percent": 2.97, "mean_bonds_A": {"Zr–O": 2.093}, "mean_B_O_B_angles_degrees": {"in the plane": 151.8, "across the plane": 158.4}, "electronic_permittivity_r2scan": 4.41, "share_of_exact_exchange": 0.227, "orbitals_of_the_edges_r2scan": {"valence": {"O 2p": 0.974, "Zr 4p": 0.005, "Ba 5p": 0.021}, "conduction": {"O 2p": 0.038, "Zr 4d": 0.961}}, "gap_eV": {"r²SCAN": 3.958, "HSE06": 4.967, "dielectric-dependent hybrid": 5.499, "that hybrid with spin–orbit coupling": 5.48}, "structure_before_relaxing_A": {"symbols": ["O", "O", "O", "O", "O", "O", "O", "O", "O", "O", "O", "O", "Zr", "Zr", "Zr", "Zr", "Ba", "Ca", "Ba", "Ca"], "cell": [[5.652, 0.0, 0.0], [0.0, 5.652, 0.0], [0.0, 0.0, 8.351166]], "positions": [[1.2717, 1.5543, -0.208783], [4.0977, 1.2717, 0.208783], [1.5543, 4.3803, -0.208783], [4.3803, 4.0977, 0.208783], [0.282594, 0.0, 2.087791], [2.543406, 2.826, 2.087791], [1.2717, 1.5543, 4.384366], [4.0977, 1.2717, 3.966799], [1.5543, 4.3803, 4.384366], [4.3803, 4.0977, 3.966799], [-0.282594, 0.0, 6.263374], [3.108594, 2.826, 6.263374], [0.0, 0.0, 0.0], [2.826, 2.826, 0.0], [0.0, 0.0, 4.175583], [2.826, 2.826, 4.175583], [2.826, 0.0, 2.087791], [0.0, 2.826, 2.087791], [2.826, 0.0, 6.263374], [0.0, 2.826, 6.263374]]}, "structure_after_relaxing_A": {"symbols": ["O", "O", "O", "O", "O", "O", "O", "O", "O", "O", "O", "O", "Zr", "Zr", "Zr", "Zr", "Ba", "Ca", "Ba", "Ca"], "cell": [[5.652, 0.0, 0.0], [0.0, 5.652, 0.0], [0.0, 0.0, 8.458946]], "positions": [[1.097676, 1.728339, 8.040203], [3.959594, 1.133574, 3.2e-05], [1.692406, 4.518426, 8.458914], [4.554324, 3.923661, 0.418743], [0.166289, 0.368343, 2.114736], [2.457605, 2.659754, 2.114736], [1.097676, 1.728339, 4.648215], [3.959594, 1.133574, 4.229441], [1.692406, 4.518426, 4.229504], [4.554324, 3.923661, 3.81073], [5.485711, -0.368343, 6.344209], [3.194395, 2.992246, 6.344209], [0.0, 0.0, -0.0], [2.826, 2.826, -0.0], [0.0, 0.0, 4.229473], [2.826, 2.826, 4.229473], [2.907758, -0.08181, 2.114736], [0.085849, 2.740107, 2.114736], [2.744242, 0.08181, 6.344209], [-0.085849, 2.911893, 6.344209]]}}, {"material": "SrHf₀.₅Ti₀.₅O₃", "is_an_ordered_model_of_an_alloy": true, "strains_along_the_cell_vectors_in_the_plane_percent": [0.0, 0.0], "principal_strains_in_the_plane_percent": [0.0, 0.0], "strain_along_the_growth_percent": -0.02, "mean_bonds_A": {"Hf–O": 2.069, "Ti–O": 1.965}, "mean_B_O_B_angles_degrees": {"in the plane": 164.8, "across the plane": 163.2}, "electronic_permittivity_r2scan": 4.75, "share_of_exact_exchange": 0.211, "orbitals_of_the_edges_r2scan": {"valence": {"O 2p": 0.992}, "conduction": {"O 2p": 0.022, "Hf 5d": 0.235, "Ti 3d": 0.742}}, "gap_eV": {"r²SCAN": 3.228, "HSE06": 4.367, "dielectric-dependent hybrid": 4.748, "that hybrid with spin–orbit coupling": 4.728}, "structure_before_relaxing_A": {"symbols": ["O", "O", "O", "O", "O", "O", "O", "O", "O", "O", "O", "O", "Hf", "Ti", "Ti", "Hf", "Sr", "Sr", "Sr", "Sr"], "cell": [[5.652, 0.0, 0.0], [0.0, 5.652, 0.0], [0.0, 0.0, 7.993]], "positions": [[1.2717, 1.5543, -0.199828], [4.0977, 1.2717, 0.199828], [1.5543, 4.3803, -0.199828], [4.3803, 4.0977, 0.199828], [0.282595, 0.0, 1.99825], [2.543405, 2.826, 1.99825], [1.2717, 1.5543, 4.196328], [4.0977, 1.2717, 3.796672], [1.5543, 4.3803, 4.196328], [4.3803, 4.0977, 3.796672], [-0.282595, 0.0, 5.99475], [3.108595, 2.826, 5.99475], [0.0, 0.0, 0.0], [2.826, 2.826, 0.0], [0.0, 0.0, 3.9965], [2.826, 2.826, 3.9965], [2.826, 0.0, 1.99825], [0.0, 2.826, 1.99825], [2.826, 0.0, 5.99475], [0.0, 2.826, 5.99475]]}, "structure_after_relaxing_A": {"symbols": ["O", "O", "O", "O", "O", "O", "O", "O", "O", "O", "O", "O", "Hf", "Ti", "Ti", "Hf", "Sr", "Sr", "Sr", "Sr"], "cell": [[5.652, 0.0, 0.0], [0.0, 5.652, 0.0], [-0.010442, 0.0, 7.991041]], "positions": [[1.331865, 1.55878, 7.77469], [4.090434, 1.337869, 0.216589], [1.551123, 4.314131, 7.774452], [4.309693, 4.09322, 0.216352], [0.291221, 0.03151, 2.050276], [2.529558, 2.85751, 1.945245], [1.259213, 1.488131, 4.21211], [4.163086, 1.26722, 3.779169], [1.478472, 4.38478, 4.211872], [4.382345, 4.163869, 3.778931], [5.350337, -0.03151, 5.940766], [3.112, 2.79449, 6.045796], [0.0, 0.0, 0.0], [2.826, 2.826, -0.0], [-0.005221, 0.0, 3.995521], [2.820779, 2.826, 3.995521], [2.840661, -0.074009, 1.99558], [-0.019882, 2.751991, 1.999941], [2.800897, 0.074009, 5.995461], [0.00944, 2.900009, 5.9911]]}}], "superlattice": {"thicknesses_A": {"Ba₀.₅Ca₀.₅ZrO₃": 23.3, "SrHf₀.₅Ti₀.₅O₃": 26.0}, "atoms_held": [1, 3, 6, 8, 11, 14, 17, 20, 23, 26, 29, 31, 34, 36, 39, 42, 45, 48, 51, 53, 56, 59, 63, 66, 70, 73, 76, 79, 82, 85, 89, 92, 95, 98, 102, 105, 108, 111, 115, 118], "structure_before_relaxing_A": {"symbols": ["O", "O", "O", "O", "O", "O", "O", "O", "O", "O", "O", "O", "O", "O", "O", "O", "O", "O", "O", "O", "O", "O", "O", "O", "O", "O", "O", "O", "O", "O", "O", "O", "O", "Zr", "Zr", "Zr", "Zr", "Zr", "Zr", "Zr", "Zr", "Zr", "Zr", "Zr", "Ba", "Ba", "Ba", "Ca", "Ca", "Ca", "Ba", "Ba", "Ca", "Ca", "Ca", "O", "O", "O", "O", "O", "O", "O", "O", "O", "O", "O", "O", "O", "O", "O", "O", "O", "O", "O", "O", "O", "O", "O", "O", "O", "O", "O", "O", "O", "O", "O", "O", "O", "O", "O", "O", "O", "O", "O", "Hf", "Hf", "Hf", "Ti", "Ti", "Ti", "Ti", "Ti", "Ti", "Ti", "Hf", "Hf", "Hf", "Sr", "Sr", "Sr", "Sr", "Sr", "Sr", "Sr", "Sr", "Sr", "Sr", "Sr", "Sr", "Sr"], "cell": [[5.652, 0.0, 0.0], [0.0, 5.652, 0.0], [-0.033936, 0.0, 49.232985]], "positions": [[1.06374, 1.728339, 48.814242], [1.097676, 1.728339, 8.040203], [1.097676, 1.728339, 16.499149], [3.959594, 1.133574, 8.458978], [3.959594, 1.133574, 16.917924], [1.65847, 4.518426, 49.232953], [1.692406, 4.518426, 8.458914], [1.692406, 4.518426, 16.91786], [4.554324, 3.923661, 8.877689], [4.554324, 3.923661, 17.336635], [0.166289, 0.368343, 2.114736], [0.166289, 0.368343, 10.573682], [0.166289, 0.368343, 19.032628], [2.457605, 2.659754, 2.114736], [2.457605, 2.659754, 10.573682], [2.457605, 2.659754, 19.032628], [1.097676, 1.728339, 4.648215], [1.097676, 1.728339, 13.107161], [1.097676, 1.728339, 21.566107], [3.959594, 1.133574, 4.229441], [3.959594, 1.133574, 12.688387], [3.959594, 1.133574, 21.147333], [1.692406, 4.518426, 4.229504], [1.692406, 4.518426, 12.68845], [1.692406, 4.518426, 21.147396], [4.554324, 3.923661, 3.81073], [4.554324, 3.923661, 12.269676], [4.554324, 3.923661, 20.728622], [5.485711, 5.283657, 6.344209], [5.485711, 5.283657, 14.803155], [3.194395, 2.992246, 6.344209], [3.194395, 2.992246, 14.803155], [3.194395, 2.992246, 23.262101], [-0.0, -0.0, 0.0], [-0.0, -0.0, 8.458946], [-0.0, -0.0, 16.917892], [2.826, 2.826, 8.458946], [2.826, 2.826, 16.917892], [-0.0, -0.0, 4.229473], [-0.0, -0.0, 12.688419], [-0.0, -0.0, 21.147365], [2.826, 2.826, 4.229473], [2.826, 2.826, 12.688419], [2.826, 2.826, 21.147365], [2.907758, 5.57019, 2.114736], [2.907758, 5.57019, 10.573682], [2.907758, 5.57019, 19.032628], [0.085849, 2.740107, 2.114736], [0.085849, 2.740107, 10.573682], [0.085849, 2.740107, 19.032628], [2.744242, 0.08181, 6.344209], [2.744242, 0.08181, 14.803155], [5.566151, 2.911893, 6.344209], [5.566151, 2.911893, 14.803155], [5.566151, 2.911893, 23.262101], [1.339697, 1.55878, 25.043511], [1.329255, 1.55878, 33.034552], [1.318813, 1.55878, 41.025593], [4.087824, 1.337869, 25.476451], [4.077382, 1.337869, 33.467492], [4.06694, 1.337869, 41.458533], [4.090434, 1.337869, 0.216589], [1.558955, 4.314131, 25.043273], [1.548513, 4.314131, 33.034314], [1.538071, 4.314131, 41.025355], [4.307083, 4.09322, 25.476214], [4.296641, 4.09322, 33.467255], [4.286199, 4.09322, 41.458296], [4.309693, 4.09322, 0.216352], [0.288611, 0.03151, 27.310138], [0.278169, 0.03151, 35.301179], [0.267727, 0.03151, 43.29222], [2.526948, 2.85751, 27.205107], [2.516506, 2.85751, 35.196148], [2.506064, 2.85751, 43.187189], [1.256603, 1.488131, 29.471972], [1.246161, 1.488131, 37.463013], [1.235719, 1.488131, 45.454054], [4.160476, 1.26722, 29.039031], [4.150034, 1.26722, 37.030072], [4.139592, 1.26722, 45.021113], [1.475862, 4.38478, 29.471734], [1.46542, 4.38478, 37.462775], [1.454978, 4.38478, 45.453816], [4.379735, 4.163869, 29.038793], [4.369293, 4.163869, 37.029834], [4.358851, 4.163869, 45.020875], [5.358169, 5.62049, 23.209587], [5.347727, 5.62049, 31.200628], [5.337285, 5.62049, 39.191669], [5.326843, 5.62049, 47.18271], [3.10939, 2.79449, 31.305658], [3.098948, 2.79449, 39.296699], [3.088506, 2.79449, 47.28774], [-0.00261, -0.0, 25.259862], [-0.013052, -0.0, 33.250903], [-0.023494, -0.0, 41.241944], [2.82339, 2.826, 25.259862], [2.812948, 2.826, 33.250903], [2.802506, 2.826, 41.241944], [2.826, 2.826, -0.0], [-0.007831, -0.0, 29.255383], [-0.018273, -0.0, 37.246424], [-0.028715, -0.0, 45.237465], [2.818169, 2.826, 29.255383], [2.807727, 2.826, 37.246424], [2.797285, 2.826, 45.237465], [2.838051, 5.577991, 27.255442], [2.827609, 5.577991, 35.246483], [2.817167, 5.577991, 43.237524], [5.629508, 2.751991, 27.259803], [5.619066, 2.751991, 35.250844], [5.608624, 2.751991, 43.241885], [2.808729, 0.074009, 23.264282], [2.798287, 0.074009, 31.255323], [2.787845, 0.074009, 39.246364], [2.777403, 0.074009, 47.237405], [0.00683, 2.900009, 31.250962], [-0.003612, 2.900009, 39.242003], [-0.014054, 2.900009, 47.233044]]}, "structure_after_relaxing_A": {"symbols": ["O", "O", "O", "O", "O", "O", "O", "O", "O", "O", "O", "O", "O", "O", "O", "O", "O", "O", "O", "O", "O", "O", "O", "O", "O", "O", "O", "O", "O", "O", "O", "O", "O", "Zr", "Zr", "Zr", "Zr", "Zr", "Zr", "Zr", "Zr", "Zr", "Zr", "Zr", "Ba", "Ba", "Ba", "Ca", "Ca", "Ca", "Ba", "Ba", "Ca", "Ca", "Ca", "O", "O", "O", "O", "O", "O", "O", "O", "O", "O", "O", "O", "O", "O", "O", "O", "O", "O", "O", "O", "O", "O", "O", "O", "O", "O", "O", "O", "O", "O", "O", "O", "O", "O", "O", "O", "O", "O", "O", "Hf", "Hf", "Hf", "Ti", "Ti", "Ti", "Ti", "Ti", "Ti", "Ti", "Hf", "Hf", "Hf", "Sr", "Sr", "Sr", "Sr", "Sr", "Sr", "Sr", "Sr", "Sr", "Sr", "Sr", "Sr", "Sr"], "cell": [[5.652, 0.0, 0.0], [0.0, 5.652, 0.0], [-0.033936, 0.0, 49.232985]], "positions": [[1.321031, 1.566329, 49.022856], [1.097676, 1.728339, 8.040203], [1.087419, 1.7347, 16.50968], [3.959594, 1.133574, 8.458978], [3.950587, 1.130297, 16.955822], [1.58648, 4.324402, 49.151166], [1.692406, 4.518426, 8.458914], [1.693275, 4.524139, 16.924526], [4.554324, 3.923661, 8.877689], [4.550565, 3.922982, 17.330044], [0.163032, 0.326446, 2.125486], [0.166289, 0.368343, 10.573682], [0.178508, 0.354218, 19.043199], [2.491951, 2.704477, 2.056646], [2.457605, 2.659754, 10.573682], [2.444238, 2.694602, 19.057075], [1.098237, 1.724755, 4.616716], [1.097676, 1.728339, 13.107161], [1.11625, 1.724601, 21.58204], [3.945477, 1.11168, 4.185469], [3.959594, 1.133574, 12.688387], [3.923057, 1.088026, 21.189364], [1.710411, 4.525563, 4.207326], [1.692406, 4.518426, 12.68845], [1.729325, 4.540798, 21.358448], [4.577413, 3.894919, 3.799877], [4.554324, 3.923661, 12.269676], [4.590396, 3.89876, 20.708096], [5.485938, 5.282466, 6.338537], [5.485711, 5.283657, 14.803155], [3.19392, 2.982004, 6.326273], [3.194395, 2.992246, 14.803155], [3.24444, 2.918575, 23.277844], [0.01563, -0.015392, 0.045825], [0.0, 0.0, 8.458946], [-0.00315, -0.004246, 16.924354], [2.826, 2.826, 8.458946], [2.820312, 2.826311, 16.931364], [-0.005535, -0.015604, 4.226576], [0.0, 0.0, 12.688419], [0.011472, 0.011602, 21.165686], [2.830573, 2.825975, 4.196839], [2.826, 2.826, 12.688419], [2.854414, 2.828174, 21.188371], [2.882959, 5.57914, 2.051382], [2.907758, 5.57019, 10.573682], [2.902951, 5.557644, 19.074509], [0.072361, 2.716906, 2.046164], [0.085849, 2.740107, 10.573682], [0.081709, 2.724849, 19.010035], [2.741882, 0.084665, 6.330475], [2.744242, 0.08181, 14.803155], [5.567575, 2.905618, 6.323186], [5.566151, 2.911893, 14.803155], [5.667626, 2.971462, 23.294841], [1.268697, 1.62145, 24.884233], [1.329255, 1.55878, 33.034552], [1.310862, 1.565982, 41.02192], [4.043309, 1.29126, 25.383857], [4.077382, 1.337869, 33.467492], [4.056807, 1.327159, 41.446862], [4.076555, 1.312506, 0.04577], [1.594123, 4.339672, 25.078309], [1.548513, 4.314131, 33.034314], [1.545692, 4.32014, 41.060594], [4.332036, 4.06491, 25.532114], [4.296641, 4.09322, 33.467255], [4.293704, 4.085236, 41.475832], [4.429775, 3.973435, 0.388733], [0.296553, 0.092475, 27.282323], [0.278169, 0.03151, 35.301179], [0.246741, 0.084077, 43.30617], [2.538196, 2.774976, 27.176885], [2.516506, 2.85751, 35.196148], [2.521987, 2.806605, 43.206751], [1.268194, 1.478383, 29.484364], [1.246161, 1.488131, 37.463013], [1.239089, 1.483394, 45.518723], [4.172969, 1.262578, 29.052477], [4.150034, 1.26722, 37.030072], [4.1392, 1.267586, 45.124059], [1.479515, 4.376618, 29.421434], [1.46542, 4.38478, 37.462775], [1.454414, 4.389434, 45.397035], [4.383623, 4.164674, 29.001712], [4.369293, 4.163869, 37.029834], [4.35305, 4.169284, 45.005566], [5.346844, 5.346182, 23.214449], [5.359148, 5.598404, 31.192504], [5.337285, 5.62049, 39.191669], [5.364781, 5.508282, 47.215421], [3.107484, 2.807971, 31.295081], [3.098948, 2.79449, 39.296699], [3.056351, 2.939956, 47.325496], [0.003045, 0.011705, 25.23066], [-0.013052, 0.0, 33.250903], [-0.02366, 0.002086, 41.247659], [2.852601, 2.859162, 25.204246], [2.812948, 2.826, 33.250903], [2.805826, 2.818788, 41.253193], [2.842529, 2.799944, 0.062116], [0.000597, 0.002918, 29.242324], [-0.018273, 0.0, 37.246424], [-0.025475, -0.016785, 45.255596], [2.827035, 2.816971, 29.231225], [2.807727, 2.826, 37.246424], [2.793956, 2.826597, 45.269265], [2.854497, 5.574059, 27.246643], [2.827609, 5.577991, 35.246483], [2.820045, 5.582846, 43.255984], [5.650526, 2.747966, 27.243431], [5.619066, 2.751991, 35.250844], [5.613639, 2.750086, 43.259612], [2.808297, 0.121956, 23.286847], [2.798616, 0.06614, 31.244424], [2.787845, 0.074009, 39.246364], [2.776529, 0.052893, 47.241263], [0.012062, 2.900416, 31.241842], [-0.003612, 2.900009, 39.242003], [-0.033295, 2.872815, 47.285544]]}}, "run_times": ["r²SCAN relaxation of a strained layer in the DFT code, 4 runs (20 atoms): 26 to 135 s each on 16 vCPUs (AMD EPYC, Intel Xeon).", "r²SCAN bands and permittivity of a strained layer in the DFT code, 2 runs (20 atoms): 79 to 102 s each on 16 vCPUs (AMD EPYC, Intel Xeon).", "r²SCAN, HSE06, dielectric-dependent hybrid and spin–orbit levels of a strained layer in the DFT code, 2 runs (20 atoms): 122 to 163 s each on 16 vCPUs (AMD EPYC, Intel Xeon).", "r²SCAN relaxation of the superlattice (120 atoms): 376 s on 16 vCPUs (Intel Xeon)."]}